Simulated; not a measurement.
{"formula": "(N2H5)2(C6O4Cl2)", "space_group": "P2_1/c", "property": "Bader charges", "method": {"name": "r²SCAN+rVV10, with Bader's analysis of the density", "program": "our DFT code", "known_error": "In our tests on over 100 crystals, our DFT code's and VASP's mean charges of an element differed by 0.01 e in the median, and by about 0.3 e at most, in perchlorates, where our DFT code's match a calculation with all the electrons."}, "notes": ["Sites are numbered by element in the order of the structure's list, and are given only where an element's atoms differ by 0.05 e or more.", "A Bader charge is not an oxidation state: in a salt it's usually smaller, and in an alloy it also counts how the atoms share the space.", "Our own script averages the atoms' charges, and gives any maximum of the density on a bond between two like atoms of a non-metal or metalloid to those atoms."], "caution": "The crystal's structure or ground state is in some doubt; see the notes after the results.", "structure": {"cell": {"a": 7.656, "b": 4.839, "c": 13.053, "beta": 100.64}, "sites": [["C", "4e", 0.0236, 0.2159, 0.0771], ["C", "4e", 0.1396, 0.5764, 0.4442], ["C", "4e", 0.1633, 0.16, 0.0248], ["H", "4e", 0.2821, 0.222, 0.2706], ["H", "4e", 0.3301, 0.5626, 0.8388], ["H", "4e", 0.3895, 0.5889, 0.1009], ["H", "4e", 0.4315, 0.6228, 0.6803], ["H", "4e", 0.4611, 0.1675, 0.9214], ["O", "4e", 0.2712, 0.6273, 0.4037], ["O", "4e", 0.3089, 0.216, 0.5373], ["N", "4e", 0.381, 0.0824, 0.2946], ["N", "4e", 0.484, 0.7321, 0.1351], ["Cl", "4e", 0.0493, 0.0162, 0.6678]], "relaxed_in": "r²SCAN+rVV10", "starting_structure": "a measured one from the Crystallography Open Database"}, "values": {"mean_charges_e": {"C": 0.62, "H": 0.49, "O": -1.22, "N": -0.8, "Cl": -0.27}, "charges_of_unlike_sites_e": {"C1": 0.02, "C2": 0.93, "C3": 0.92, "H1": 0.42, "H2": 0.48, "H3": 0.52, "H4": 0.5, "H5": 0.51, "N1": -0.78, "N2": -0.83}, "mean_basin_volumes_Å3": {"C": 7.7, "H": 2.5, "O": 15.5, "N": 13.2, "Cl": 25.6}}, "ground_state": {"method": "r²SCAN+rVV10", "program": "our DFT code", "energy_above_hull_meV_per_atom": 303, "magnetic_order": "none"}, "notes_on_the_results": {"notes": ["The remaining notes are on the crystal's structure and ground state.", "In our tests on crystals of molecules, so narrow a gap in r²SCAN+rVV10 was typically 25 to 40% narrower than HSE06's, which may itself be too narrow."]}, "run_times": {"this_property": ["Our DFT code, r²SCAN+rVV10 single point with Bader charges (52 atoms, 80 k-points): 21 s on 16 vCPUs (AMD EPYC)."]}}